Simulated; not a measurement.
{"series": "on hydroxylated monoclinic HfO₂(-111), with 2.3 terminal OH and 2.3 bridging OH per nm²: a precursor of Zr binds at O–H and loses NMe₂ as HNMe₂", "what_changes": "the rest of the precursor", "about": "These values are gathered from the members' own records, and the series may have further members that aren't given here. A pair of members is compared in the methods that have both. The methods disagree on it if two put it in opposite orders, each by more than any stated margin, and it's otherwise too close to tell if one is within that margin. Signs are counted likewise. A percentage is null where the mean size is within the margin. Agreement between methods doesn't show that they're right.", "quantities": [{"quantity": "the adsorption energy, in eV", "methods_and_checks": ["Plane-wave PAW DFT on slabs in the DFT code, with no zero-point terms. A learned potential proposed the structures, r²SCAN+rVV10 converged them, and any other method is a single point on those. This sort of step missed our check against measurements. Against 4 measured apparent activation energies, of silanes with silica's OH and of water with Al–CH₃, with zero-point terms added, r²SCAN+rVV10 was off by 0.27 eV on average (31% of their mean size), and too low in 2. On the same structures the error was 0.26 eV (30%) in HSE06-D3(BJ), 0.28 eV (33%) in rev-vdW-DF2, 0.48 eV (56%) in RPBE. Of 5 differences over 0.3 eV between those cases, r²SCAN+rVV10 had the right sign in 3, and was off by 0.45 eV (55%) on average. One reference was measured in supercritical CO₂, and one is our slope through two measured rates. No barrier of a metal precursor, or on a nitride, was checked. As a rough test of energies, one molecule's ligand exchanges in r²SCAN+rVV10 released this share of a whole cycle's measured heat, which includes the film's condensation: 72% for Al₂O₃. RPBE has no dispersion term, so can put a state that dispersion binds, as it does a large adsorbed molecule, far too high. The methods' agreement is therefore also counted without it."], "members": [{"member": "Zr(NMe₂)₄", "note": "Its own record lists a doubt.", "r²SCAN+rVV10": -3.22, "HSE06-D3(BJ)": -3.23, "rev-vdW-DF2": -2.51, "RPBE": 0.83, "ωB97M-V": -3.41}, {"member": "ZrCp(NMe₂)₃", "note": "Its own record lists a doubt. Its largest rise ends at a product far above its lowest.", "r²SCAN+rVV10": -1.49, "HSE06-D3(BJ)": -1.62, "rev-vdW-DF2": -1.0, "RPBE": 1.66, "ωB97M-V": -1.58}], "agreement": {"margin": 0.03, "all methods but RPBE": {"on_each_member's_sign": {"agree": 2, "disagree": 0}, "on_each_pair's_order": {"agree": 1, "disagree": 0}}, "all methods": {"on_each_member's_sign": {"agree": 0, "disagree": 2}, "on_each_pair's_order": {"agree": 1, "disagree": 0}}, "HSE06-D3(BJ) against r²SCAN+rVV10": {"on_each_member's_sign": {"agree": 2, "disagree": 0}, "on_each_pair's_order": {"agree": 1, "disagree": 0}, "mean_difference": -0.07, "mean_absolute_difference_as_percent_of_the_mean_size": 3.0, "mean_absolute_difference_in_changes_between_members_as_percent_of_their_mean_size": 6.9}, "rev-vdW-DF2 against r²SCAN+rVV10": {"on_each_member's_sign": {"agree": 2, "disagree": 0}, "on_each_pair's_order": {"agree": 1, "disagree": 0}, "mean_difference": 0.6, "mean_absolute_difference_as_percent_of_the_mean_size": 25.5, "mean_absolute_difference_in_changes_between_members_as_percent_of_their_mean_size": 12.7}, "ωB97M-V against r²SCAN+rVV10": {"on_each_member's_sign": {"agree": 2, "disagree": 0}, "on_each_pair's_order": {"agree": 1, "disagree": 0}, "mean_difference": -0.14, "mean_absolute_difference_as_percent_of_the_mean_size": 5.9, "mean_absolute_difference_in_changes_between_members_as_percent_of_their_mean_size": 5.8}, "RPBE against r²SCAN+rVV10": {"on_each_member's_sign": {"agree": 0, "disagree": 2}, "on_each_pair's_order": {"agree": 1, "disagree": 0}, "mean_difference": 3.6, "mean_absolute_difference_as_percent_of_the_mean_size": 152.9, "mean_absolute_difference_in_changes_between_members_as_percent_of_their_mean_size": 52.0}}}, {"quantity": "the reaction energy, in eV", "methods_and_checks": ["Plane-wave PAW DFT on slabs in the DFT code, with no zero-point terms. A learned potential proposed the structures, r²SCAN+rVV10 converged them, and any other method is a single point on those. This sort of step missed our check against measurements. Against 4 measured apparent activation energies, of silanes with silica's OH and of water with Al–CH₃, with zero-point terms added, r²SCAN+rVV10 was off by 0.27 eV on average (31% of their mean size), and too low in 2. On the same structures the error was 0.26 eV (30%) in HSE06-D3(BJ), 0.28 eV (33%) in rev-vdW-DF2, 0.48 eV (56%) in RPBE. Of 5 differences over 0.3 eV between those cases, r²SCAN+rVV10 had the right sign in 3, and was off by 0.45 eV (55%) on average. One reference was measured in supercritical CO₂, and one is our slope through two measured rates. No barrier of a metal precursor, or on a nitride, was checked. As a rough test of energies, one molecule's ligand exchanges in r²SCAN+rVV10 released this share of a whole cycle's measured heat, which includes the film's condensation: 72% for Al₂O₃. RPBE has no dispersion term, so can put a state that dispersion binds, as it does a large adsorbed molecule, far too high. The methods' agreement is therefore also counted without it."], "members": [{"member": "Zr(NMe₂)₄", "note": "Its own record lists a doubt.", "r²SCAN+rVV10": -3.56, "HSE06-D3(BJ)": -3.72, "rev-vdW-DF2": -3.0, "RPBE": -0.91, "ωB97M-V": -3.75}, {"member": "ZrCp(NMe₂)₃", "note": "Its own record lists a doubt. Its largest rise ends at a product far above its lowest.", "r²SCAN+rVV10": -3.24, "HSE06-D3(BJ)": -3.43, "rev-vdW-DF2": -2.69, "RPBE": -0.53, "ωB97M-V": -3.46}], "agreement": {"margin": 0.03, "all methods but RPBE": {"on_each_member's_sign": {"agree": 2, "disagree": 0}, "on_each_pair's_order": {"agree": 1, "disagree": 0}}, "all methods": {"on_each_member's_sign": {"agree": 2, "disagree": 0}, "on_each_pair's_order": {"agree": 1, "disagree": 0}}, "HSE06-D3(BJ) against r²SCAN+rVV10": {"on_each_member's_sign": {"agree": 2, "disagree": 0}, "on_each_pair's_order": {"agree": 1, "disagree": 0}, "mean_difference": -0.175, "mean_absolute_difference_as_percent_of_the_mean_size": 5.1, "mean_absolute_difference_in_changes_between_members_as_percent_of_their_mean_size": 9.4}, "rev-vdW-DF2 against r²SCAN+rVV10": {"on_each_member's_sign": {"agree": 2, "disagree": 0}, "on_each_pair's_order": {"agree": 1, "disagree": 0}, "mean_difference": 0.555, "mean_absolute_difference_as_percent_of_the_mean_size": 16.3, "mean_absolute_difference_in_changes_between_members_as_percent_of_their_mean_size": 3.1}, "ωB97M-V against r²SCAN+rVV10": {"on_each_member's_sign": {"agree": 2, "disagree": 0}, "on_each_pair's_order": {"agree": 1, "disagree": 0}, "mean_difference": -0.205, "mean_absolute_difference_as_percent_of_the_mean_size": 6.0, "mean_absolute_difference_in_changes_between_members_as_percent_of_their_mean_size": 9.4}, "RPBE against r²SCAN+rVV10": {"on_each_member's_sign": {"agree": 2, "disagree": 0}, "on_each_pair's_order": {"agree": 1, "disagree": 0}, "mean_difference": 2.68, "mean_absolute_difference_as_percent_of_the_mean_size": 78.8, "mean_absolute_difference_in_changes_between_members_as_percent_of_their_mean_size": 18.8}}}]}